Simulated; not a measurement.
{"formula": "Ca2GeN2", "space_group": "P4_2/mbc", "property": "optical response and colour of a metal", "method": {"name": "r²SCAN", "program": "dft", "known_error": "In our tests on 21 metals, its reflectance near 633 nm missed the measured one by 4 percentage points in the median, but by 19 to 28 in copper, TiN and AuAl₂, and in an earlier test by 38 in VN."}, "notes": ["The spectrum is that of independent particles, without local fields or spin–orbit coupling. The free electrons' damping isn't calculated, but taken as 0.1 eV. The transitions between bands are smeared by 0.1 eV, and their lifetimes, which would smooth peaks and dips, are left out.", "A reflectance is a flat surface's at normal incidence, and the colour is that of its mirror reflection in daylight. They and ε are means over polarisations. The film is free-standing and has that mean ε, and the sunlight is AM1.5G. The sphere is far smaller than the wavelength, and a value for a range is a mean over photon energy. The dip is the lowest clear local minimum from 390 to 750 nm, and its place is only rough."], "caution": "Some of these results are doubtful; see the notes after them.", "values": {"unscreened_plasma_energy_of_free_electrons_eV": null, "polarisation_of_plasmon_and_onset": "none, as they are those of the mean ε", "lowest_plasmon_eV": null, "interband_onset_eV": null, "reflectance_percent": {"450 nm": 23, "550 nm": 20, "633 nm": 19, "650 nm": 19}, "permittivity_at_633_nm": {"ε1": 6.7, "ε2": 1.8}, "dip_in_reflectance": {"wavelength_nm": 650, "reflectance_percent": 19}, "interband_ε2": {"0.5 eV": 21, "0.75 eV": 7.1, "1 eV": 2.2, "1.25 eV": 0.96, "1.5 eV": 0.81, "2 eV": 1.8, "3 eV": 3.0, "5 eV": 6.0}, "colour_CIELAB": {"L*": 52, "a*": 0, "b*": -5, "C*": 5}, "sunlight_absorbed_by_an_opaque_piece_percent": 71, "daylight_through_a_10_nm_film_percent": 75, "width_of_hyperbolic_range_eV": 0.79, "absorption_of_a_small_sphere_in_water_um2_per_um3": {"400 to 700 nm": 4.8, "700 to 1350 nm": 9.6}, "mean_interband_ε2_from_800_to_2500_nm": 4.7}, "structure": {"cell": {"a": 11.157, "c": 5.016}, "sites": [["Ca", "8h", 0.021, 0.35, 0], ["Ca", "8h", 0.1327, 0.9248, 0], ["Ge", "8h", 0.2454, 0.6558, 0], ["N", "8h", 0.0898, 0.1358, 0], ["N", "8h", 0.1634, 0.5092, 0]], "relaxed_in": "r²SCAN", "starting_structure": "a measured one from the Crystallography Open Database"}, "ground_state": {"method": "r²SCAN", "program": "dft", "energy_above_hull_meV_per_atom": 0, "magnetic_order": "none"}, "notes_on_the_results": {"notes": ["In this method it is a semimetal, whose few free carriers depend on how the Fermi level is smeared. Their plasma energy comes out about 0.7 eV (0.3 across c and 1.2 along c), which is too rough to count as a value, and the plasmon gets none either.", "Up to 8 eV, the mean ε₂ of the transitions between bands has local peaks of 8.8 at 3.9 eV and 6.5 at 6.3 eV. It is already over 1 at 0.3 eV, the lowest energy that is looked at, so no onset is given. But it falls under 1 higher up. Counting only energies below 5 eV, it stays there longest from 1.23 eV, and that stretch ends at 1.71 eV.", "At 633 nm, by axis, ε is 9.0 + 2.3i across c and 2.0 + 0.92i along c. Depending on the polarisation, it reflects 26% across c and 5% along c, a contrast of 21 points.", "Between 0.5 and 5 eV, a small sphere of it in water absorbs with its most prominent peak at 1.38 eV, where its cross-section for each volume is 25 μm² per μm³ and ε is −3.1 + 1.9i for the polarisation that absorbs most. By 5 eV that cross-section has risen further, to 34. The sphere's plasmon needs ε₁ near −3.5 and a small ε₂.", "From 0.72 eV to 1.51 eV the crystal is hyperbolic: ε₁ is negative for one polarisation and positive for another, and in both larger in size than ε₂. The loss matters least at 1.12 eV, where ε is 7.8 + 0.21i across c and −8.6 + 3.7i along c. Its lower end is set by the negative ε₁, and just beyond it ε is −25 + 25i along c. Its upper end is set by the negative ε₁, and just beyond it ε is −1.4 + 1.4i along c.", "The remaining notes are on the crystal's structure and ground state.", "Learned potentials relaxed some other structures of this formula and put them higher, and DFT didn't calculate them, so one may still be lower.", "The ground state's bands, in r²SCAN, touch or overlap only slightly, and that functional can close a real gap."]}, "run_times": {"this_property": ["r²SCAN single point with independent-particle optics (40 atoms, 108 k-points, 267 empty bands): 2.3 h on 16 vCPUs (AMD EPYC)."]}}